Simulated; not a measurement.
{"formula": "NaSi", "space_group": "C2/c", "property": "Bader charges", "method": {"name": "r²SCAN, with Bader's analysis of the density", "program": "our DFT code", "known_error": "In our tests on over 100 crystals, our DFT code's and VASP's mean charges of an element differed by 0.01 e in the median, and by about 0.3 e at most, in perchlorates, where our DFT code's match a calculation with all the electrons."}, "notes": ["A Bader charge is not an oxidation state: in a salt it's usually smaller, and in an alloy it also counts how the atoms share the space.", "Our own script averages the atoms' charges, and gives any maximum of the density on a bond between two like atoms of a non-metal or metalloid to those atoms.", "The remaining notes are on the crystal's structure and ground state.", "The gap in r²SCAN is typically 20 to 30% too narrow, by our tests."], "structure": {"cell": {"a": 12.096, "b": 6.43, "c": 11.062, "beta": 118.26}, "sites": [["Na", "8f", 0.1348, 0.0907, 0.4563], ["Na", "8f", 0.1455, 0.3358, 0.1439], ["Si", "8f", 0.0644, 0.1973, 0.6912], ["Si", "8f", 0.0951, 0.4557, 0.8583]], "relaxed_in": "r²SCAN", "starting_structure": "a measured one from the Crystallography Open Database"}, "values": {"mean_charges_e": {"Na": 0.82, "Si": -0.82}, "mean_basin_volumes_Å3": {"Na": 10.7, "Si": 36.6}}, "ground_state": {"method": "r²SCAN", "program": "our DFT code", "energy_above_hull_meV_per_atom": 0, "magnetic_order": "none"}, "run_times": {"this_property": ["Our DFT code, r²SCAN single point with Bader charges (16 atoms, 108 k-points): 8 s on 16 vCPUs (AMD EPYC)."]}}